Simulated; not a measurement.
{"formula": "YPtZn4", "space_group": "Cmcm", "property": "orbital make-up of the electronic states", "method": {"name": "r²SCAN, with Löwdin's projections of the states", "program": "our DFT code", "known_error": "In our tests on 61 crystals, our DFT code and VASP agreed within 0.05 eV on a centre and 1 point on a share nine times in ten, but another choice of orbitals often changes a share by 10 to 60% of itself, and typically moves a centre by 0.1 eV, or by 0.3 for an early metal's d and 0.7 for a metal's p."}, "notes": ["Our DFT code projects the states on free atoms' orbitals, made orthogonal by Löwdin's method, and our own script averages over energy, so counts and shares are approximate.", "A shell's centre is the mean energy of the middle 80% of its filled states, over all its element's atoms, and its marks are the means around their 10% and 90% points. Its count includes its share of the bonds, so a formally empty shell has one too.", "In our tests against measurement (in arXiv:1505.05245 and arXiv:2007.11150), r²SCAN put the d states of Zn and Cd 1.6 to 3.2 eV too high.", "Energies are from the Fermi level, and states are counted down to −12 eV, or −17 for Y 4d and Zn 3d. A shell may have gaps between its marks, so its centre is a mean and needn't be a level. Weight in a distant band can pull a mark far out, and the centre too.", "Densities of states are of both spins, and are converged to about 5%, except beside narrow peaks and in dips. Those at the Fermi level are averaged over about 0.1 eV, so beside a steep edge they take in its tail.", "The d shell of Y is wide enough to take in part of the neighbours' states, so its weight in the filled states and at the Fermi level can be too high.", "These states are calculated without spin–orbit coupling, which would split Pt 5d."], "caution": "Some of these results are doubtful; see the notes after them.", "structure": {"cell": {"a": 4.033, "b": 15.59, "c": 6.664}, "sites": [["Y", "4c", 0, 0.377, 0.25], ["Pt", "4c", 0, 0.7353, 0.25], ["Zn", "4a", 0, 0, 0], ["Zn", "4c", 0, 0.57, 0.25], ["Zn", "8f", 0, 0.1697, 0.0601]], "relaxed_in": "r²SCAN", "starting_structure": "a calculated one from the Alexandria database"}, "values": {"filled_shells": {"Y 4d": {"electrons_per_atom": 2.6, "centre_eV": -2.25, "lower_mark_eV": -6.2, "upper_mark_eV": -0.3}, "Pt 5d": {"electrons_per_atom": 9.3, "centre_eV": -3.53, "lower_mark_eV": -5.8, "upper_mark_eV": -2.1}, "Zn 3d": {"electrons_per_atom": 10.0, "centre_eV": -7.35, "lower_mark_eV": -7.8, "upper_mark_eV": -6.9}}, "states_at_the_fermi_level_per_eV_per_atom": 0.45, "mean_states_per_eV_per_atom_in_ranges_from_the_fermi_level": {"−1.5 to 0 eV": 0.41, "−0.3 to 0 eV": 0.46, "0 to 0.3 eV": 0.47, "0 to 1.5 eV": 0.36}, "shares_at_the_fermi_level_percent": {"Y 4d": 39, "Pt 5d": 7, "Zn 3d": 1, "the rest": 53}, "states_at_the_fermi_level_per_eV_per_atom_of_its_element": {"Y 4d": 1.05, "Pt 5d": 0.18, "Zn 3d": 0.009}}, "ground_state": {"method": "r²SCAN", "program": "our DFT code", "energy_above_hull_meV_per_atom": 101, "magnetic_order": "none"}, "notes_on_the_results": {"notes": ["Within 1.5 eV of the Fermi level the density of states, per eV and atom and averaged over about 0.1 eV, is highest (0.51) at −0.35 eV. Within 1.5 eV of the Fermi level it is lowest (0.28) at +1.35 eV.", "The rest of the states lies in shells that aren't named, such as most elements' outer s, or in no orbital, as between the atoms. At the Fermi level it is so large that the named shells are a poor description. Most metals' empty p shells aren't projected on, so their neighbours' counts and shares take in part of that weight."]}, "run_times": {"this_property": ["Our DFT code, r²SCAN single point with density of states (12 atoms, 486 k-points, 2,890-point k-mesh for the density of states): 50 s on 16 vCPUs (AMD EPYC)."]}}